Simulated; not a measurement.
{"formula": "La3Au4Si4", "space_group": "Immm", "property": "optical response and colour of a metal", "method": {"name": "r²SCAN", "program": "dft", "known_error": "In our tests on 21 metals, its reflectance near 633 nm missed the measured one by 4 percentage points in the median, but by 19 to 28 in copper, TiN and AuAl₂, and in an earlier test by 38 in VN."}, "notes": ["The spectrum is that of independent particles, without local fields or spin–orbit coupling. The free electrons' damping isn't calculated, but taken as 0.1 eV. The transitions between bands are smeared by 0.1 eV, and their lifetimes, which would smooth peaks and dips, are left out.", "A reflectance is a flat surface's at normal incidence, and the colour is that of its mirror reflection in daylight. They and ε are means over polarisations. The film is free-standing and has that mean ε, and the sunlight is AM1.5G. The sphere is far smaller than the wavelength, and a value for a range is a mean over photon energy.", "r²SCAN puts the filled d bands of Au too high, so any transitions from them begin too low, in a true metal by some tenths of an eV. r²SCAN misplaces the f levels of La, so the transitions from or to them are unreliable.", "The lowest plasmon is taken as the first energy at which ε₁ rises through zero with an ε₂ under 2, or under 5 if that zero is sharp. The strongest peak of energy loss can lie far higher. Over 8 eV ε₁ often grazes zero, so the plasmon can be many eV wide, and another zero could have counted. Its energy hasn't been tested against measurement."], "values": {"unscreened_plasma_energy_of_free_electrons_eV": 2.98, "least_unscreened_plasma_energy_over_polarisations_eV": 1.97, "polarisation_of_plasmon_and_onset": "along a", "lowest_plasmon_eV": 13.04, "interband_onset_eV": null, "reflectance_percent": {"450 nm": 43, "550 nm": 47, "633 nm": 47, "650 nm": 47}, "permittivity_at_633_nm": {"ε1": 4.4, "ε2": 17}, "interband_ε2": {"0.5 eV": 52, "0.75 eV": 38, "1 eV": 26, "1.25 eV": 23, "1.5 eV": 15, "2 eV": 16, "3 eV": 12, "5 eV": 9.3}, "colour_CIELAB": {"L*": 74, "a*": 0, "b*": 3, "C*": 3}, "sunlight_absorbed_by_an_opaque_piece_percent": 49, "daylight_through_a_10_nm_film_percent": 29, "width_of_hyperbolic_range_eV": 0.0, "absorption_of_a_small_sphere_in_water_um2_per_um3": {"400 to 700 nm": 16, "700 to 1350 nm": 6.8}, "mean_interband_ε2_from_800_to_2500_nm": 29}, "structure": {"cell": {"a": 4.329, "b": 4.364, "c": 25.173}, "sites": [["La", "2a", 0, 0, 0], ["La", "4j", 0.5, 0, 0.1489], ["Au", "4i", 0, 0, 0.2501], ["Au", "4j", 0.5, 0, 0.4046], ["Si", "4i", 0, 0, 0.4524], ["Si", "4j", 0.5, 0, 0.3066]], "relaxed_in": "r²SCAN", "starting_structure": "a calculated one, made by putting other elements into a structure from the Materials Project or the Crystallography Open Database and relaxing it with the learned potential PET-OMat"}, "ground_state": {"method": "r²SCAN", "program": "dft", "energy_above_hull_meV_per_atom": 0, "magnetic_order": "none"}, "notes_on_the_results": {"notes": ["The free electrons' plasma energy is 2.98 eV (3.5 along a, 3.3 along b and 2.0 along c). The plasmon is given for light polarised along a, where the crystal conducts best. That polarisation's ε₁ first rises through zero at 1.41 eV, but with an ε₂ of 14 that is too damped to count as a plasmon. The lowest zero that is sharp, or has little loss, is the plasmon at 13.04 eV.", "For light polarised along a, the ε₂ of the transitions between bands is already over 1 at 0.3 eV, the lowest energy that is looked at, so no onset is given. A clear window, in which it stays under 1 just above the plasmon, is looked for only where the plasmon lies under 5 eV.", "At 633 nm, depending on the polarisation, it reflects 49% along a, 43% along b and 50% along c, a contrast of 6 points by the unrounded values.", "The absorption of a small sphere of it in water has no strong, clear peak between 0.5 and 5 eV, but rises to 48 μm² per μm³ by 5 eV. The sphere's plasmon needs ε₁ near −3.5 and a small ε₂.", "From 4.00 eV to 5.11 eV, ε₁ is negative for one polarisation and positive for another, and that is the widest of several such stretches. But to count as hyperbolic it has to be larger in size than ε₂ in both, and no such range is 0.05 eV wide. Within that stretch it comes nearest at 4.36 eV, where ε is −1.8 + 9.7i along a, 1.5 + 8.3i along b and 1.9 + 9.7i along c."]}, "run_times": {"this_property": ["r²SCAN single point with independent-particle optics (11 atoms, 240 k-points, 168 bands, k·p interpolation between the k-points): 3.5 min on 4 vCPUs (AMD EPYC)."]}}